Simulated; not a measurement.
{"formula": "Sm2Mn3Sb4S12", "space_group": "P-1", "property": "relaxed structure and ground state", "method": {"name": "PBE", "program": "VASP 6.6.1", "in_general": "The crystal is relaxed with density functional theory in VASP, a plane-wave PAW code, using PBE, a GGA functional, with spin. DFT starts from a learned potential's guess (PET-MAD or PET-OMat) where that lies near the starting structure, and from the starting structure too where the guess goes far. A few collinear magnetic orders are tried wherever a moment survives, and the relaxation keeps the starting symmetry unless such an order lowers it. All this is at 0 K, for perfectly ordered crystals, without zero-point energy, spin–orbit coupling, a Hubbard U or long-range dispersion forces. VASP gives the energies, forces and stresses, and our own optimiser moves the atoms and the cell, with the stress corrected for the finite cutoff.", "caveats": ["Sm's empty 4f level may really lie below the conduction band, and narrow the gap.", "Holding 4f in the core can leave false steps in formation energy against La and Lu, which keep it in the valence. We haven't measured them in PBE. A frozen 4f shell overstates the lanthanides' contraction. In our r²SCAN tests against measured cells, insulators' volumes were typically 2% too large with Pr or Nd and 1 to 2% too small with Dy to Tm, against 0.5% too large with Y, La or Lu.", "Our PAW files hold the 4f electrons of Sm in the core, as those of a trivalent ion, so its 4f moments and levels are left out unless a method treats that shell by name."]}, "notes": ["Sm is calculated as trivalent, with its 4f electrons held in the core, so their moment and levels are left out.", "Holding 4f in the core can leave false steps in formation energy against La and Lu, which keep it in the valence. We haven't measured them in PBE. A frozen 4f shell overstates the lanthanides' contraction. In our r²SCAN tests against measured cells, insulators' volumes were typically 2% too large with Pr or Nd and 1 to 2% too small with Dy to Tm, against 0.5% too large with Y, La or Lu. Sm's empty 4f level may really lie below the conduction band, and narrow the gap."], "structure": {"cell": {"a": 3.898, "b": 10.203, "c": 12.093, "alpha": 93.37, "beta": 98.1, "gamma": 100.34}, "sites": [["Sm", "2i", 0.1241, 0.3454, 0.8628], ["Mn", "1a", 0, 0, 0], ["Mn", "2i", 0.2603, 0.0005, 0.3866], ["Sb", "2i", 0.2836, 0.7359, 0.8191], ["Sb", "2i", 0.4851, 0.6625, 0.4463], ["S", "2i", 0.099, 0.4761, 0.6527], ["S", "2i", 0.1384, 0.0827, 0.1981], ["S", "2i", 0.1693, 0.8637, 0.5421], ["S", "2i", 0.2637, 0.4421, 0.1015], ["S", "2i", 0.4118, 0.8208, 0.0242], ["S", "2i", 0.4965, 0.8008, 0.2845]], "relaxed_in": "PBE", "starting_structure": "a measured one from the Crystallography Open Database", "before_relaxation": {"space_group": "C2/m", "cell": {"a": 19.878, "b": 3.903, "c": 14.875, "beta": 126.63}, "sites": [["Sm", "4i", 0.24, 0, 0.1333], ["Mn", "2a", 0, 0, 0], ["Mn", "4i", 0.1987, 0, 0.3779], ["Sb", "4i", 0.1056, 0, 0.551], ["Sb", "4i", 0.4627, 0, 0.1893], ["S", "4i", 0.0561, 0, 0.1966], ["S", "4i", 0.1702, 0, 0.8946], ["S", "4i", 0.2549, 0, 0.7081], ["S", "4i", 0.348, 0, 0.5503], ["S", "4i", 0.3959, 0, 0.9754], ["S", "4i", 0.4107, 0, 0.346]]}}, "values": {"volume_Å3_per_atom": 22.22, "density_g_per_cm3": 4.76, "formation_energy_eV_per_atom": -0.771, "band_gap_eV": 0.84, "least_direct_gap_eV": 1.0, "magnetic_order_without_4f_moments": "antiferromagnetic", "net_spin_moment_without_4f_moments_μB_per_formula_unit": 0.0, "largest_atomic_spin_moment_without_4f_moments_μB": 4.09}, "measured": ["The calculation began from the structure of COD 4316011 (Zhao et al., Inorganic Chemistry, 2010, doi:10.1021/ic9025206)."], "notes_on_the_results": {"notes": ["Relaxed Sm₂Mn₃Sb₄S₁₂: space group P-1, 21 atoms in the primitive cell, 22.22 Å³ per atom, 4.76 g/cm³", "The crystal began in space group C2/m with 21 atoms in the primitive cell, and lost some of that symmetry.", "Neighbours: Sm has 8 S at 2.89 to 2.99 Å. Mn1 has 6 S (2 at 2.45, 2 at 2.64 and 2 at 2.73 Å) [MnS₆ octahedron, uneven bonds, angles 85 to 95°]. Mn2 has 6 S (5 at 2.41 to 2.69 and 1 at 3.32 Å) and 1 Mn at 3.09 Å [MnS₆ octahedron, uneven bonds, angles 79 to 103°]. Sb1 has 6 S at 2.53 to 3.14 Å [1 more S at 3.66 Å]. Sb2 has 5 S at 2.48 to 3.09 Å [1 more S at 3.56 Å]. S1 has 3 Sb (1 at 2.55, 1 at 2.69 and 1 at 3.14 Å) and 1 Sm at 2.94 Å. S2 has 2 Mn at 2.45 and 2.49 Å and 2 Sb at 2.69 Å. S3 has 3 Mn (1 at 2.41, 1 at 2.43 and 1 at 2.56 Å) and 2 Sb at 2.85 and 3.09 Å. S4 has 2 Sb at 2.86 and 2.87 Å and 3 Sm (1 at 2.89, 1 at 2.90 and 1 at 2.94 Å). S5 has 1 Sb at 2.53 Å, 2 Mn at 2.64 and 2.73 Å and 2 Sm at 2.95 and 2.99 Å. S6 has 1 Sb at 2.48 Å, 2 Mn at 2.69 and 3.32 Å and 2 Sm at 2.90 and 2.97 Å. The shortest Sb–Sb distance is 3.65 Å, Mn–Sb 3.78 Å, Sm–Sm 3.90 Å, Sm–Mn 3.96 Å and Sm–Sb 4.00 Å.", "Formation energy: −0.771 eV per atom, from rhombohedral Sm (space group R-3m), α-Mn (space group I-43m, taken as ferrimagnetic, unlike the real metal), rhombohedral Sb (space group R-3m) and orthorhombic S₈ (space group Fddd).", "Magnetism: antiferromagnetic, with no net moment. Spins are opposed in all of the Mn2–Mn2 pairs at 3.09 Å and in none at 3.63 Å. The spins form alternating (1 −1 2) layers, 3.0 Å apart. The pairs that S bridges at over 140° are Mn–S–Mn at 4.64 Å (140°), all opposed. The moments within atomic spheres, whose radii are about 0.4 of each atom's shortest bond and so grow with it, are Mn1 ±4.09, Mn2 ±3.96 μB. Sm's 4f moment is left out, since its 4f electrons are held in the core.", "This is the lowest state found from 18 collinear starts. On one structure from earlier in the search, far from the final one, rougher runs with fewer k-points give the states these energies in meV per Mn, by the share of pairs that are opposed: this order (half of Mn2–Mn2 at 3.34 Å, all of Mn1–Mn2 at 4.65 Å and none of Mn2–Mn2 at 10.18 Å), −92; all of Mn2–Mn2 at 3.34 Å, all of Mn1–Mn2 at 4.65 Å and none of Mn2–Mn2 at 10.18 Å, −82; half of Mn2–Mn2 at 3.34 Å, none of Mn1–Mn2 at 4.65 Å and none of Mn2–Mn2 at 10.18 Å, −72; parallel, 0. With each relaxed and with the full k-points, this state lies 86 meV per Mn below parallel spins. The list leaves out further states, from −72 up.", "Band gap (PBE): 0.84 eV, indirect. The least direct gap is 1.00 eV. That is in the zone of the magnetic cell, which is twice as large as the crystal's primitive cell and folds its bands."]}, "run_times": {"this_calculation": ["The learned potential PET-OMat, first guess at the structure, which DFT may not use (21 atoms): 16 s on 4 vCPUs (AMD EPYC).", "VASP, PBE single point, 27 runs (spin-polarised): from 1.8 min (21 atoms, 24 k-points, light settings) to 31 min (42 atoms, 30 k-points) on 32 vCPUs, summing to 4.2 h.", "The learned potential PET-OMat, finite-difference Hessian to precondition DFT's relaxation, 3 runs: from 9 s (21 atoms) to 19 s (42 atoms) on 4 vCPUs, summing to 41 s.", "VASP, PBE relaxation, 3 runs (spin-polarised): from 8.1 min (21 atoms, 24 k-points, 3 steps) to 2.4 h (42 atoms, 12 k-points, 14 steps) on 32 vCPUs (AMD EPYC), summing to 4.0 h.", "VASP, PBE single point with band energies (42 atoms, 30 k-points, bands at 171 k-points, spin-polarised): 5.6 h on 32 vCPUs (AMD EPYC).", "Together these used 440 vCPU-hours."]}}